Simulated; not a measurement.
{"formula": "NiTiTaO6", "space_group": "P4_2nm", "property": "Bader charges", "method": {"name": "r²SCAN+U (U = 2.4 eV on Ni and 1.4 eV on Ti), with Bader's analysis of the density", "program": "our DFT code", "known_error": "In our tests on over 100 crystals, our DFT code's and VASP's mean charges of an element differed by 0.01 e in the median, and by about 0.3 e at most, in perchlorates, where our DFT code's match a calculation with all the electrons."}, "notes": ["A Bader charge is not an oxidation state: in a salt it's usually smaller, and in an alloy it also counts how the atoms share the space.", "Our own script averages the atoms' charges, and gives any maximum of the density on a bond between two like atoms of a non-metal or metalloid to those atoms.", "The values leave out spin–orbit coupling.", "The remaining notes are on the crystal's structure and ground state.", "In our tests on oxides, the gap in r²SCAN with a U missed measured ones by 0.5 eV on average, and was about as often too wide as too narrow.", "r²SCAN+U can choose the wrong magnetic order, or give one to a crystal that really has none."], "structure": {"cell": {"a": 4.649, "c": 8.836}, "sites": [["Ni", "2a", 0, 0, 0], ["Ti", "2a", 0, 0, 0.3337], ["Ta", "2a", 0, 0, 0.665], ["O", "4c", 0.1916, 0.1916, 0.4976], ["O", "4c", 0.1923, 0.1923, 0.1641], ["O", "4c", 0.195, 0.195, 0.8359]], "relaxed_in": "r²SCAN+U (U = 2.4 eV on Ni and 1.4 eV on Ti)", "starting_structure": "a calculated one from the Alexandria database"}, "values": {"mean_charges_e": {"Ni": 1.54, "Ti": 2.41, "Ta": 3.04, "O": -1.16}, "mean_basin_volumes_Å3": {"Ni": 7.5, "Ti": 6.8, "Ta": 9.0, "O": 12.0}}, "ground_state": {"method": "r²SCAN+U", "program": "our DFT code", "energy_above_hull_meV_per_atom": 75, "magnetic_order": "antiferromagnetic"}, "run_times": {"this_property": ["Our DFT code, r²SCAN+U single point with Bader charges (36 atoms, 96 k-points, spin-polarised): 1.8 min on 16 vCPUs (AMD EPYC)."]}}